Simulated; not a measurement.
{"formula": "RbIn2AcBr6", "space_group": "R3", "property": "electric field gradients and quadrupole couplings", "method": {"name": "r²SCAN+rVV10", "program": "dft", "known_error": "In our tests on 74 crystals, 83 quadrupole couplings of various elements lay typically 10% from the measured ones, and within 25% four times in five, though small ones can be far off."}, "notes": ["The gradients are for atoms at rest. Vzz is the tensor's principal value of largest size. A coupling is the size of eQVzz/h, for the isotope's tabulated quadrupole moment Q (Stone, IAEA, INDC(NDS)-0833, 2021). A site's number counts its element's sites in the structure's order.", "Spin–orbit coupling is left out, which can move the gradients at and beside In. In our tests it moved some heavy elements' by next to nothing, and Bi's in Bi₂Se₃ by over half.", "We haven't compared a gradient at Ac with measurement, so the known error doesn't cover it.", "The remaining notes are on the crystal's structure and ground state.", "The gap of a halide in r²SCAN+rVV10 is typically 25 to 35% too narrow, by our tests."], "caution": "Some of these results are doubtful; see the notes after them.", "structure": {"cell": {"a": 8.52, "c": 18.429}, "sites": [["Rb", "3a", 0, 0, 0], ["In", "3a", 0, 0, 0.2426], ["In", "3a", 0, 0, 0.762], ["Ac", "3a", 0, 0, 0.5309], ["Br", "9b", 0.0481, 0.3143, 0.13], ["Br", "9b", 0.08, 0.6842, 0.3103]], "relaxed_in": "r²SCAN+rVV10", "starting_structure": "a calculated one from the Alexandria database"}, "values": {"sites": {"Rb": {"Vzz_1e21_V_per_m2": 3.53, "asymmetry": 0.0, "isotope": "87Rb", "quadrupole_coupling_size_MHz": 11.4, "highest_NQR_line_MHz": 5.71}, "In1": {"Vzz_1e21_V_per_m2": 0.194, "asymmetry": 0.0, "isotope": "115In", "quadrupole_coupling_size_MHz": 3.63, "highest_NQR_line_MHz": 0.605}, "In2": {"Vzz_1e21_V_per_m2": -2.98, "asymmetry": 0.0, "isotope": "115In", "quadrupole_coupling_size_MHz": 55.5, "highest_NQR_line_MHz": 9.26}, "Ac": {"Vzz_1e21_V_per_m2": 9.75, "asymmetry": 0.0}, "Br1": {"Vzz_1e21_V_per_m2": 4.35, "asymmetry": 0.85, "Vzz_axis": "at right angles to c", "isotope": "79Br", "quadrupole_coupling_size_MHz": 32.5, "highest_NQR_line_MHz": 18.1}, "Br2": {"Vzz_1e21_V_per_m2": -7.01, "asymmetry": 0.89, "Vzz_axis": "at right angles to c", "isotope": "79Br", "quadrupole_coupling_size_MHz": 52.3, "highest_NQR_line_MHz": 29.4}}}, "ground_state": {"method": "r²SCAN+rVV10", "program": "dft", "energy_above_hull_meV_per_atom": 102, "magnetic_order": "none"}, "notes_on_the_results": {"notes": ["By Löwdin's projections, Br1's p orbital along the axis of Vzz holds 1.78 electrons, and the two across it 1.82 each on average; Br2's p orbital along the axis of Vzz holds 1.86 electrons, and the two across it 1.77 each on average. These counts move charge from anions to cations, so they compare only between sites with like neighbours, and to about 0.03 electron. In our tests an imbalance of under 0.2 electron followed the gradient poorly.", "Where the asymmetry is near 1, Vzz's sign and axis say little.", "The remaining notes are on the crystal's structure and ground state.", "The crystal's relaxation moved far from the starting structure."]}, "run_times": {"this_property": ["r²SCAN+rVV10 single point with electric field gradients (10 atoms, 98 k-points): 57 s on 4 vCPUs (Intel Xeon).", "r²SCAN+rVV10 single point (10 atoms, 98 k-points): 69 s on 4 vCPUs (Intel Xeon).", "Together these used 8.4 vCPU-minutes."]}}